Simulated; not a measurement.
{"what": "Modifying a surface, as before an etch: added HF, on bare hexagonal La₂O₃(0001)", "coverage": "1 HF molecule in the cell, which is 0.8 per nm², or 1/9 for each (1×1) cell of the unreconstructed face", "series": "The coverage changes, through 1, 2, 4, 7, 9 and 14 in the cell.", "method": "Plane-wave PAW DFT in our DFT code, with a smooth cutoff centred on 570 eV, a Γ-centred 2×2 mesh, a dipole correction, and Gaussian smearing of 0.02 eV, extrapolated to zero. Slabs and gases were relaxed in r²SCAN+rVV10. RPBE, rev-vdW-DF2 and HSE06 are single points on the r²SCAN+rVV10 structures and lattice, and of those only rev-vdW-DF2 has dispersion. The cell keeps the untreated lattice, so a modified layer can be strained. Energies have no zero-point, thermal or spin–orbit terms, and none is a barrier. Each slab's energy had a search for lower electronic states, spin-polarised ones included (a lighter one in HSE06). Each gas is the lowest of a few shapes, in each functional's own lowest spin, which needn't be the measured ground state.", "starting_surface": "La₃₆O₅₄, over 120.3 Å². The slab was cut from the bulk crystal, with 2 layers of five planes, of which the lowest is held. Its back is bare and relaxed.", "search": "Basin hopping with short anneals, on the learned potentials PET-MAD-XS and PET-MAD-S (1.6), which have no spin, tried 4,782 structures, with the added atoms on the surface, in its bonds and beneath it. The lowest structures with other added elements were also tried here, first on a learned potential. The surface's own atoms could move, but none was added or lost. A structure didn't count if a molecule had come off (but for a hydride that hydrogen bonds hold), if two like added atoms had bonded, if one lay among the held atoms, or if it stood over 6 Å above the starting top. DFT calculated 16 of them and relaxed 13, with PET-MAD-S choosing the optimiser's steps. The lowest in this cell needn't be the real surface's form, nor one that it can reach.", "known_errors": "This surface's values haven't been checked against measurements. On elemental metals, r²SCAN+rVV10 overbound 14 measured adatoms by a mean 12% of their bonds (0.41 eV), and RPBE erred by 5%. Against nine measured enthalpies of reactions among main-group gases, the bare electronic energies were off by a mean 2% (0.16 eV) in r²SCAN+rVV10, 8% in RPBE, 5% in rev-vdW-DF2 and 2% in HSE06. Against four of tungsten's fluorides, which also lack spin–orbit coupling, r²SCAN+rVV10 overbound by a mean 7% (0.9 eV). Removal energies haven't been checked against measurements, and aren't etch rates. They can jump by several eV between coverages, with how well the hole heals. Of about 1,600 whose remaining atoms another calculation also reached, a fifth were over 10% lower with the rest in its lowest known form. RPBE's removal energies can be far below the others'. In one test each on Si, TiN and HfO₂, relaxing the slabs in RPBE at its own volume raised them by 1, 5 and 19% (up to 0.65 eV), which closed under a fifth of that difference. A second search, twice as hard and from another seed, ended over 0.05 eV a cell above or below the first in 3 of 78 plain overlayers, and in 33 of 76 rebuilt layers. Those 33 differed by a median 3% of the mean reaction energy (0.04 eV), and four by over 10%. On the same structures and one k-point, VASP differed from our DFT code by a mean 0.7% in both 173 reaction energies (0.01 eV) and 100 removal energies (0.03 eV). Lower structures can still have been missed. A rebuilt layer's shift of levels depends on the structure that its search ended in, which all the methods share. In 76 such layers a second search moved it by a mean 22% (0.24 eV) in r²SCAN+rVV10, and by up to 2 eV, with a change of sign. It moved 78 plain overlayers' shifts by a mean 4%, and seven of those by 0.05 to 0.5 eV.", "lowest_structure_in_r²SCAN+rVV10": "Back bonds broken in the cell: 3. Added atoms that lie beneath a neighbour, other than H on N, O or a halogen: 0. Still whole: 0 of the 1 HF. New bonds among the surface's own atoms: 3 La–O.", "reaction_energies_eV (negative is downhill)": [{"reaction": "HF(g) → HF(surface, split or whole)", "mean_from_the_starting_surface": {"r²SCAN+rVV10": -1.7, "RPBE": -1.22, "rev-vdW-DF2": -1.51, "HSE06": -1.58}, "methods_on_its_sign": "they agree"}], "the_modified_layer": {"about": "All in r²SCAN+rVV10, as means over each group. For the surface's own atoms, two numbers are the values before and after the modification. Bonds are judged by distance. A back bond joins two of the starting surface's atoms, other than H and terminal groups, and counts as broken once it's 25% longer or another atom has gone into it. ICOHP (more negative for a stronger covalent bond, and not a bond energy) and the bond order ICOBI come from our DFT code's own, still provisional projection, and compare only between bonds of the same elements. Bader's charges are left out where their basins are in doubt. Löwdin's depend on the projection, and show only trends. An H on an anion can lie near enough to La to count as bonded to it, here and in the removals, which is only a contact.", "added_atoms": [{"atoms": "1 F, bonded to 3 La", "height_over_those_Å": 0.87, "Bader_charge_e": -0.84, "Löwdin_charge_e": -0.49, "F–La": {"length_Å": 2.531, "ICOHP_eV": -2.46, "ICOBI": 0.28}}, {"atoms": "1 H, bonded to 1 O", "height_over_those_Å": 0.74, "Bader_charge_e": 0.54, "Löwdin_charge_e": 0.38, "H–O": {"length_Å": 0.961, "ICOHP_eV": -9.46, "ICOBI": 0.84}}], "lowest_and_highest_added_atom_over_the_starting_top_Å": [0.28, 1.8], "mean_distance_to_the_nearest_like_added_atom_Å": {"F": 11.79, "H": 11.79}, "the_surface's_atoms": [{"atoms": "3 La, bonded to 1 F of the added atoms", "rise_Å": 0.02, "Bader_charge_e": [2.09, 2.1], "change_of_Löwdin_charge_e": 0.01, "back_bonds_an_atom": {"before": 6.0, "kept": 5.0, "broken": 1.0}, "kept_back_bonds": {"to": "O", "length_Å": [2.572, 2.487], "ICOHP_eV": [-2.98, -3.53], "ICOBI": [0.461, 0.541]}}, {"atoms": "1 O, bonded to 1 H of the added atoms", "rise_Å": 1.07, "Bader_charge_e": [-1.38, -1.29], "change_of_Löwdin_charge_e": -0.06, "back_bonds_an_atom": {"before": 3.0, "kept": 0.0, "broken": 3.0, "new": {"La": 2.0}}}], "broken_back_bonds_in_the_cell": 3}, "levels_eV": {"about": "The edges are the highest filled and lowest empty levels on the mesh, from the vacuum over the top face. The whole slab's are often states of its untreated back, so the upper half's take only levels with a third or more of their weight above about the starting slab's middle, and can jump by 1 eV or more as a level crosses that share. They are a thin slab's, which may be surface states, and aren't the bulk's ionisation energy or electron affinity.", "edges": {"r²SCAN+rVV10": {"before": {"whole_slab": [-5.77, -1.34], "upper_half": [-5.77, -1.35]}, "after": {"whole_slab": [-5.61, -1.36], "upper_half": [-5.61, -1.36]}}, "HSE06": {"before": {"whole_slab": [-6.39, -1.05], "upper_half": [-6.39, -1.05]}, "after": {"whole_slab": [-6.23, -1.1], "upper_half": [-6.23, -1.1]}}}, "rise_of_the_vacuum_level_over_the_held_atoms'_potential": {"r²SCAN+rVV10": -0.03, "RPBE": -0.01, "rev-vdW-DF2": -0.03, "HSE06": -0.02}}, "other_structures": {"others_that_r²SCAN+rVV10_relaxed_to_within_0.01_to_0.2_eV_a_cell": 6, "some_with_other_sites_or_bonds (which needn't be the next lowest)": [{"r²SCAN+rVV10_energy_above_this_one_eV_a_cell": 0.03, "added_atoms": "1 F bonded to 3 La; 1 H bonded to 1 O. Broken bonds of the surface's own: 0. New ones: 1."}]}, "structure": {"about": "Relaxed in r²SCAN+rVV10, in Cartesian Å, and without its 54 deepest atoms.", "cell": [[11.786, 0.0, 0.0], [-5.893, 10.207, 0.0], [0.0, 0.0, 30.0]], "added": ["H 7.85 0.12 14.08", "F 1.96 5.67 12.55"], "others": ["O 7.85 0.73 13.34", "O -0.04 2.22 12.35", "O 3.96 2.22 12.35", "O -3.93 9.07 12.35", "O -1.99 5.66 12.34", "O 5.91 5.66 12.34", "O 3.99 8.98 12.32", "O -0.07 8.98 12.32", "La 9.76 1.05 11.81", "La 5.94 1.05 11.81", "La 1.96 1.12 11.72", "La 1.96 8.04 11.70", "La -2.00 7.94 11.69", "La 5.92 7.94 11.69", "La -0.09 4.46 11.67", "La 4.01 4.46 11.67", "La 7.85 4.69 11.55", "O 7.85 2.38 11.28", "O 1.96 3.47 10.28", "O 7.85 6.80 10.23", "O 3.84 6.73 10.21", "O 0.08 6.73 10.21", "O 1.96 9.90 10.21", "O -5.87 10.17 10.21", "O -2.00 10.17 10.21", "O -1.65 3.61 10.13", "O 5.57 3.61 10.13", "La 7.85 2.27 8.77", "La 3.93 2.28 8.70", "La -0.01 2.28 8.70", "La 0.01 9.06 8.69", "La 3.91 9.06 8.69", "La -3.93 9.09 8.69", "La 1.96 5.68 8.68", "La -1.91 5.65 8.66", "La 5.83 5.65 8.66"]}, "run_times": ["r²SCAN+rVV10 relaxation of the starting surface in our DFT code, with other functionals' single points (90 atoms): 2,592 s on 16 vCPUs (Intel Xeon).", "r²SCAN+rVV10 relaxations of a gas in our DFT code, with other functionals' single points (2 atoms): 1,851 s on 8 vCPUs (AMD EPYC).", "relaxations with the treatment undone, on the learned potential PET-MAD-S (1.6): 26 s on 16 vCPUs (AMD EPYC).", "HSE06 single points in our DFT code, from r²SCAN+rVV10's states, 2 runs (90 to 92 atoms): 46 to 48 s each on one H100.", "basin hopping on the learned potentials PET-MAD-XS and PET-MAD-S (1.6), 2 runs (92 atoms): 1,145 to 1,200 s each on 16 vCPUs (AMD EPYC).", "r²SCAN+rVV10 relaxations of a coverage's candidates in our DFT code, with other functionals' single points (92 atoms): 6,612 s on 16 vCPUs (Intel Xeon).", "relaxations with a learned potential, and not DFT, 2 runs (92 atoms): 2 s each on one shared H100.", "a look for atoms to remove, on the learned potential PET-MAD-S (1.6): 1 s on 16 vCPUs (AMD EPYC)."]}